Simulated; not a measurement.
{"formula": "H", "space_group": "P6_3/mmc", "property": "spin–orbit splittings at the band edges", "method": {"name": "r²SCAN with spin–orbit coupling", "program": "dft", "known_error": "In our tests on 11 semiconductors with no atom heavier than tellurium, r²SCAN's split-off energies were typically 5% under the measured ones (in Carrier and Wei, arXiv:cond-mat/0403409), while its gaps are usually too narrow, and its spin splittings have had only one test against measurement (Sakano et al., arXiv:1205.3005)."}, "notes": ["The bands, and so the gap, were made self-consistent with spin–orbit coupling, with no atom moved.", "The crystal has an inversion, which with time reversal keeps every level twofold, so no band's spins are split.", "Coordinates of k are in the reciprocal axes of the conventional cell.", "The remaining notes are on the crystal's structure and ground state.", "In a crystal of molecules, the gap in r²SCAN+rVV10 was typically 35 to 45% narrower than by G₀W₀ in our tests."], "structure": {"cell": {"a": 3.393, "c": 5.283}, "sites": [["H", "4f", "1/3", "2/3", 0.1797]], "relaxed_in": "r²SCAN+rVV10", "starting_structure": "a calculated one from the Materials Project"}, "values": {"r²SCAN_gap_without_the_coupling_eV": 9.33, "r²SCAN_gap_with_the_coupling_eV": 9.33, "valence_top_at": "near k = (0.2, 0.2, 0)", "conduction_bottom_at": "Γ", "valence_spin_splitting_meV": 0, "valence_spin_splitting_coefficient_α_eV_Å": 0, "conduction_spin_splitting_meV": 0, "conduction_spin_splitting_coefficient_α_eV_Å": 0}, "measured": ["Measured on H2 (solid, P63/mmc): band gap 15.0 eV (solid molecular hydrogen)."], "ground_state": {"method": "r²SCAN+rVV10", "program": "dft", "energy_above_hull_meV_per_atom": 0, "magnetic_order": "none"}, "notes_on_the_results": {"notes": ["Without the coupling, neither edge is a threefold level that lies clear of the other bands, so no split-off energy is given."]}, "run_times": {"this_property": ["r²SCAN single point, 2 runs (4 atoms): 5 s (245 k-points) and 6 s (847 k-points) on 4 vCPUs (Intel Xeon).", "r²SCAN single point with band energies, 2 runs (4 atoms, 245 k-points): 5 s (bands at 27 k-points) and 6 s (bands at 96 k-points) on 4 vCPUs (Intel Xeon).", "r²SCAN+SOC single point with band energies (4 atoms, 245 k-points, with a search for the band edges over many further k-points): 7 s on 4 vCPUs (Intel Xeon).", "Together these used 1.9 vCPU-minutes."]}}